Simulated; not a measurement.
{"formula": "BaCuSi2O6", "space_group": "I4/mmm", "property": "electric field gradients and quadrupole couplings", "method": {"name": "r²SCAN", "program": "dft", "known_error": "In our tests on 74 crystals, none a known magnet or with a U, 83 quadrupole couplings lay typically 10% from the measured ones, but small ones can be far off, and in four salts with nearly degenerate d orbitals Fe's Mössbauer splittings were mostly 1.6 to 3 times too large."}, "notes": ["The gradients are for atoms at rest. Vzz is the tensor's principal value of largest size. A coupling is the size of eQVzz/h, for the isotope's tabulated quadrupole moment Q (Stone, IAEA, INDC(NDS)-0833, 2021). A site's number counts its element's sites in the structure's order.", "The gradients are those of the magnetic state, whose order, uneven filling of the orbitals or slight distortion can give a site a gradient or an asymmetry that the structure's symmetry forbids. Where it makes a site's atoms differ, the largest is given. An NQR line leaves out the hyperfine field of that order, which would split it.", "The remaining notes are on the crystal's structure and ground state.", "r²SCAN can choose the wrong magnetic order, or give one to a crystal that really has none."], "caution": "Some of these results are doubtful; see the notes after them.", "values": {"sites": {"Ba": {"Vzz_1e21_V_per_m2": 6.16, "asymmetry": 0.0, "isotope": "137Ba", "quadrupole_coupling_size_MHz": 35.2, "highest_NQR_line_MHz": 17.6}, "Cu": {"Vzz_1e21_V_per_m2": -2.73, "asymmetry": 0.0, "Vzz_axis": "along c", "isotope": "63Cu", "quadrupole_coupling_size_MHz": 14.5, "highest_NQR_line_MHz": 7.26}, "Si": {"Vzz_1e21_V_per_m2": -3.14, "asymmetry": 0.65}, "O1": {"Vzz_1e21_V_per_m2": 8.4, "asymmetry": 0.11, "isotope": "17O", "quadrupole_coupling_size_MHz": 5.2, "highest_NQR_line_MHz": 1.56}, "O2": {"Vzz_1e21_V_per_m2": 5.66, "asymmetry": 0.93, "isotope": "17O", "quadrupole_coupling_size_MHz": 3.5, "highest_NQR_line_MHz": 0.937}}}, "structure": {"cell": {"a": 7.117, "c": 10.969}, "sites": [["Ba", "4d", 0, 0.5, 0.25], ["Cu", "4e", 0, 0, 0.3762], ["Si", "8h", 0.2264, 0.2264, 0], ["O", "8i", 0.265, 0, 0], ["O", "16m", 0.1915, 0.1915, 0.3743]], "relaxed_in": "r²SCAN", "starting_structure": "a calculated one from the Materials Project"}, "ground_state": {"method": "r²SCAN", "program": "dft", "energy_above_hull_meV_per_atom": 7, "magnetic_order": "antiferromagnetic"}, "notes_on_the_results": {"notes": ["By Löwdin's projections, Cu's d orbitals hold 9.28 electrons, and dxy + dx²−y² − (dxz + dyz)/2 − dz² is −0.56, with z along the axis of Vzz. These counts move charge from anions to cations, so they compare only between sites with like neighbours, and to about 0.03 electron. A positive imbalance makes Vzz more positive, but uneven p orbitals, which aren't counted, often outweigh it.", "Where the asymmetry is near 1, Vzz's sign and axis say little.", "The remaining notes are on the crystal's structure and ground state.", "The crystal lies 7 meV per atom above another structure of this formula, a measured one (COD 2102629) in space group I4_1/acd.", "Without a U, the gap in r²SCAN of a compound with moments on an open d shell can be several times too narrow."]}, "run_times": {"this_property": ["r²SCAN single point with electric field gradients (20 atoms, 144 k-points, spin-polarised): 35 s on 16 vCPUs (AMD EPYC).", "r²SCAN single point (20 atoms, 144 k-points, spin-polarised): 28 s on 16 vCPUs (AMD EPYC).", "Together these used 17 vCPU-minutes."]}}